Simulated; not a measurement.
{"formula": "SrCa4P8", "space_group": "C2/m", "property": "point defect", "of": {"defect": "C on P's site", "site": ["P", "4i", 0.4486, 0, 0.3386]}, "method": {"name": "r²SCAN supercell at one k-point, searched from several starting structures in PBEsol, corrected for its size, and set against HSE06's band edges", "program": "VASP 6.6.1, with our DFT code for the band edges and the permittivity, and pydefect 0.10.1 for the correction", "known_error": "Twenty-four acceptors' levels were 0.26 eV from measured ones on average, and mostly too deep, and localised holes were up to 0.8 eV too deep; formation energies were 0.5 eV off for Schottky and Frenkel pairs, nearly all in halides, and a like calculation of neutral oxygen vacancies was 0.8 eV off."}, "notes": ["The remaining notes are on the crystal's structure and ground state.", "The gap in r²SCAN is typically 20 to 30% too narrow, by our tests."], "caution": "Some of these results are doubtful; see the notes after them.", "structure": {"cell": {"a": 6.993, "b": 11.929, "c": 7.545, "beta": 107.18}, "sites": [["Sr", "2a", 0, 0, 0], ["Ca", "4g", 0, 0.3262, 0], ["Ca", "4h", 0, 0.1645, 0.5], ["P", "4i", 0.2805, 0, 0.7425], ["P", "4i", 0.4486, 0, 0.3386], ["P", "8j", 0.2221, 0.3453, 0.7332]], "relaxed_in": "r²SCAN", "starting_structure": "a calculated one, made by putting other elements into a structure from the Materials Project or the Crystallography Open Database and relaxing it with the learned potential PET-OMat"}, "values": {"host_band_gap_eV": 1.87, "stable_charges": [3, 2, 1, 0, -1], "transition_levels": [{"charges": "+3/+2", "above_valence_band_eV": 0.1, "below_conduction_band_eV": 1.77}, {"charges": "+2/+1", "above_valence_band_eV": 0.15, "below_conduction_band_eV": 1.72}, {"charges": "+1/0", "above_valence_band_eV": 0.6, "below_conduction_band_eV": 1.27}, {"charges": "0/-1", "above_valence_band_eV": 0.71, "below_conduction_band_eV": 1.16, "kind": "hole localised at the defect"}], "formation_energy_with_fermi_level_at_valence_band_top_eV": {"+3": 2.39, "+2": 2.48, "+1": 2.63, "0": 3.23, "-1": 3.94}, "formation_energy_with_fermi_level_in_mid_gap_eV": 3.01, "growth_for_these_energies": {"favours_the_defect": "most", "chemical_potentials_from_elements_at_0_K_eV": {"C": 0.0, "P": -0.28}, "in_equilibrium_with": ["the phases into which the crystal would decompose, in its place", "elemental C", "solid SrP₂ from the Materials Project", "solid Sr₃P₄ from the Materials Project"]}, "unpaired_electrons": {"+3": 0, "+2": 1, "+1": 0, "0": 1, "-1": 0}, "capture_of_a_carrier": {"charge_before": 0, "captures": "electron", "zero_phonon_line_eV": 1.16, "relaxation_energy_eV": 0.4, "mean_phonon_energy_meV": 32, "huang_rhys_factor": 12.4, "classical_barrier_to_nonradiative_capture_eV": 0.36, "emission_peak_if_radiative_eV": 0.76, "emission_width_at_300_K_eV": 0.36}}, "ground_state": {"method": "r²SCAN", "program": "our DFT code", "energy_above_hull_meV_per_atom": 7, "magnetic_order": "none"}, "notes_on_the_results": {"notes": ["Charges from +3 to −1 were calculated, in a supercell of 52 atoms whose images lie 11.0 Å apart. There, at one mean-value k-point, away from Γ, VASP relaxed 20 defect structures with PBEsol, and then, with r²SCAN, the best at each charge that the defect held. A relaxation stops, often at its first step in the second functional, once it is predicted to gain under 4 meV more in the first or 8 meV in the second, and that gain is counted. One that runs out of steps may have up to 50 meV left. The size correction (after Kumagai and Oba) uses a static permittivity of 14.0 to 15.9 by axis. Of three sites it is on the one that is lowest at a charge of −1, by 0.12 and 0.14 eV in PBEsol. Its other charges were started only there, and on another site its levels may differ.", "Aligned by the mean electrostatic potential, HSE06's valence-band top lies 0.32 eV below r²SCAN's, and its conduction-band bottom 0.15 eV above r²SCAN's, whose gap is 1.40 eV with the supercell's settings. Unless it is said below, a deep level stays put while those edges move, so its depth changes by that edge's shift.", "At the level (0/−1) the hole is localised on a pair of P that were 3.23 Å apart. Its energy is taken from the orbital that it empties, in the distorted cell with that orbital filled, since r²SCAN would spread it out, and moves with the valence-band top from r²SCAN to HSE06.", "At a charge of −1, it has 4 P at 1.93 to 1.96 Å, where P had 4 P at 2.16 to 2.33 Å. At a charge of +1, it has 3 P at 1.82 Å, where P had 4 P at 2.16 to 2.33 Å (of which 1 P is now 3.25 Å away), and lies 0.5 Å off the site. At a charge of +2, with one unpaired electron and 76% of the atoms' spin on three P, it has 3 P at 1.78 Å, where P had 4 P at 2.16 to 2.33 Å (of which 1 P is now 3.22 Å away), and lies 0.5 Å off the site. At a charge of +3, it has 4 P at 1.80 to 1.91 Å, where P had 4 P at 2.16 to 2.33 Å (of which 1 P is now 3.28 Å away), and lies 1.4 Å off the site, and one P atom has moved 1.6 Å towards the defect's site. At a charge of 0 the defect has the localised hole. It is shared by two P, which close from 3.23 to 3.00 Å and hold 33% and 27% of its orbital.", "These energies put the crystal 7 meV per atom above its competing phases of other formulas, which is within the functional's error, so it is taken as level with them, which narrows the chemical potentials' range or fixes them.", "At a charge of 0 the defect can capture an electron from the conduction-band bottom, which frees 1.16 eV. The atoms then move, by 2.5 amu^½ Å in mass-weighted distance, and give 0.40 eV to phonons, so the emission peaks at 0.76 eV. Of that relaxation, 0.11 eV is the correction for the cell's size, mostly for the ions' polarisation beyond it. The motion and its forces are only those within the cell. By the forces that set off that motion, the phonons' mean energy is 32 meV, and so the Huang–Rhys factor is 12. That makes the band 0.27 eV wide at half its height in the cold, and 0.36 eV at 300 K. The two states' parabolas cross 0.36 eV up, which is the classical barrier to capture without light. Any error in HSE06's gap passes into these energies. Stiff modes rule the phonons' mean energy, so the Huang–Rhys factor is a lower bound. In our tests in GaN, this method's emission peaks were 0.15 to 0.9 eV too low.", "That near the valence-band top, and at so high a charge, (+3/+2) and (+2/+1) may not lie in the gap at all, given the error of the correction for the cell's size.", "The level (+3/+2) lies inside r²SCAN's own valence band, and would leave the gap if it moved with that edge to HSE06's. The level (+2/+1) lies inside r²SCAN's own valence band, and would leave the gap if it moved with that edge to HSE06's. The charges +2 and 0 are stable by 0.06 eV at most, which is within this method's error, so they may not all be stable. Only the nearest neighbours are listed, so longer bonds may be left out."]}, "run_times": {"this_property": ["Our DFT code, r²SCAN single point (13 atoms, 32 k-points): 6 s on 4 vCPUs (AMD EPYC).", "Our DFT code, HSE06 single point with band energies (13 atoms, 63 k-points, bands at 6 k-points): 4.2 min on 16 vCPUs (AMD EPYC).", "Our DFT code, r²SCAN single point with band energies (13 atoms, 63 k-points, bands at 4 k-points): 9 s on 4 vCPUs (AMD EPYC).", "Our DFT code, r²SCAN DFPT Γ-point phonons, permittivity and Born charges with their ground state (13 atoms, 84 k-points, further k-points of its own for the field's response): 66 s on 16 vCPUs (AMD EPYC).", "pydefect, finite-size charge corrections, 33 runs: 2 to 4 s each on 4 vCPUs, summing to 95 s.", "Its runs, timed or not, include those on the perfect crystal, and any on an element, but not those behind its hull of competing phases."]}}